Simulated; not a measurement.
{"formula": "La3Ga2CrO9", "space_group": "P-3m1", "property": "electric field gradients and quadrupole couplings", "method": {"name": "r²SCAN+U (U = 1 eV on Cr)", "program": "dft", "known_error": "In our tests on 74 crystals, none a known magnet or with a U, 83 quadrupole couplings lay typically 10% from the measured ones, but small ones can be far off, and in four salts with nearly degenerate d orbitals Fe's Mössbauer splittings were mostly 1.6 to 3 times too large."}, "notes": ["The gradients are for atoms at rest. Vzz is the tensor's principal value of largest size. A coupling is the size of eQVzz/h, for the isotope's tabulated quadrupole moment Q (Stone, IAEA, INDC(NDS)-0833, 2021). A site's number counts its element's sites in the structure's order.", "The gradients are those of the magnetic state, whose order, uneven filling of the orbitals or slight distortion can give a site a gradient or an asymmetry that the structure's symmetry forbids. Where it makes a site's atoms differ, the largest is given. An NQR line leaves out the hyperfine field of that order, which would split it.", "The remaining notes are on the crystal's structure and ground state.", "In our tests on oxides, the gap in r²SCAN with a U missed measured ones by 0.5 eV on average, and was about as often too wide as too narrow.", "r²SCAN+U can choose the wrong magnetic order, or give one to a crystal that really has none."], "structure": {"cell": {"a": 5.485, "c": 6.718}, "sites": [["La", "1a", 0, 0, 0], ["La", "2d", "1/3", "2/3", 0.3347], ["Ga", "2d", "1/3", "2/3", 0.8342], ["Cr", "1b", 0, 0, 0.5], ["O", "3e", 0.5, 0, 0], ["O", "6i", 0.1671, 0.8329, 0.6671]], "relaxed_in": "r²SCAN+U (U = 1 eV on Cr)", "starting_structure": "a calculated one from the Alexandria database"}, "values": {"sites": {"La1": {"Vzz_1e21_V_per_m2": 0.02, "asymmetry": 0.26, "isotope": "139La", "quadrupole_coupling_size_MHz": 0.098, "highest_NQR_line_MHz": 0.021}, "La2": {"Vzz_1e21_V_per_m2": 0.0}, "Ga": {"Vzz_1e21_V_per_m2": 0.015, "asymmetry": 0.27, "Vzz_axis": "along c", "isotope": "69Ga", "quadrupole_coupling_size_MHz": 0.061, "highest_NQR_line_MHz": 0.031}, "Cr": {"Vzz_1e21_V_per_m2": 0.098, "asymmetry": 0.2, "isotope": "53Cr", "quadrupole_coupling_size_MHz": 0.357, "highest_NQR_line_MHz": 0.18}, "O1": {"Vzz_1e21_V_per_m2": 4.21, "asymmetry": 0.01, "isotope": "17O", "quadrupole_coupling_size_MHz": 2.6, "highest_NQR_line_MHz": 0.781}, "O2": {"Vzz_1e21_V_per_m2": 3.72, "asymmetry": 0.01, "isotope": "17O", "quadrupole_coupling_size_MHz": 2.3, "highest_NQR_line_MHz": 0.691}}}, "ground_state": {"method": "r²SCAN+U", "program": "dft", "energy_above_hull_meV_per_atom": 42, "magnetic_order": "antiferromagnetic"}, "notes_on_the_results": {"notes": ["By Löwdin's projections, Ga's p orbital along the axis of Vzz holds 0.48 electrons, and the two across it 0.48 each on average. These counts move charge from anions to cations, so they compare only between sites with like neighbours, and to about 0.03 electron. In our tests an imbalance of under 0.2 electron followed the gradient poorly.", "At La2, Vzz is under 0.005 in size, and is counted as zero."]}, "run_times": {"this_property": ["r²SCAN+U single point with electric field gradients (30 atoms, 144 k-points, spin-polarised): 63 s on 16 vCPUs (AMD EPYC).", "r²SCAN+U single point (30 atoms, 144 k-points, spin-polarised): 74 s on 16 vCPUs (AMD EPYC).", "Together these used 37 vCPU-minutes."]}}